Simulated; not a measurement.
{"formula": "Ba2Cu2HfS5", "space_group": "C2/m", "property": "phonon spectrum", "method": {"name": "harmonic phonons by finite displacements in r²SCAN", "program": "The DFT code for the forces and phonopy 4.13 for the interpolation, with our own scripts for the force constants and sums", "known_error": "In our tests of r²SCAN on insulators without moments, the highest optical frequency at Γ, without any longitudinal shift, was typically 1.3% from the measured one (91 crystals) and the entropy at 298 K 1.2% (62), with nine in ten within about 6 and 4%, but one soft polar mode was 30% too low."}, "notes": ["The force constants are from frozen waves at 6 distinct wavevectors, on a superlattice that is at least 7 Å across.", "The LO–TO splitting is from Born charges and ε∞ found by perturbation theory with r²SCAN.", "The optical frequencies at Γ are without the shift of the longitudinal modes.", "On a superlattice under 10 Å across the displacements may be off by 5% or more, since it has few of the long waves on which they rest.", "The sums over the modes are given whether or not the crystal survives to each temperature, and leave out anharmonicity and thermal expansion.", "An instability between the calculated wavevectors could be missed, as could a weak one to a uniform strain.", "The Debye temperature is that of a Debye spectrum with the same mean frequency, and can lie far from the usual one, which rests on the sound waves.", "The dispersion's lines are in the reciprocal axes of the conventional cell, and run from Γ up to the wave that doubles the primitive cell. A point with * is interpolated, which is least sure for the lowest branches, and can make a real mode imaginary. At ζ = 0 the longitudinal modes have their shift for that direction. On a superlattice under 10 Å across, a low mode with * can be off by half or more, as one was in our test of HfVGe.", "Wavevectors q are in the reciprocal axes of the conventional cell.", "The values leave out spin–orbit coupling.", "The remaining notes are on the crystal's structure and ground state.", "r²SCAN puts Cu's and Ag's filled d levels too high, so such a compound's gap is typically 0.6 to 1.1 eV too narrow, and can close."], "structure": {"cell": {"a": 13.672, "b": 3.939, "c": 9.189, "beta": 116.07}, "sites": [["Ba", "4i", 0.1782, 0, 0.702], ["Cu", "4i", 0.4488, 0, 0.7079], ["Hf", "2a", 0, 0, 0], ["S", "2d", 0, 0.5, 0.5], ["S", "4i", 0.1417, 0, 0.2961], ["S", "4i", 0.3918, 0, 0.0536]], "relaxed_in": "r²SCAN", "starting_structure": "a calculated one, made by putting other elements into a structure from the Materials Project or the Crystallography Open Database and relaxing it with the learned potential PET-OMat"}, "values": {"has_imaginary_modes": false, "highest_frequency_cm-1": 339, "optical_frequencies_at_gamma_cm-1": [40, 63, 66, 69, 73, 91, 92, 102, 103, 108, 108, 120, 149, 192, 200, 206, 208, 219, 231, 262, 264, 271, 278, 281, 289, 321, 334], "highest_longitudinal_frequency_at_gamma_cm-1": 337, "frequencies_at_zone_boundary_cm-1": {"q = (0, 0, 1/2)": [33, 44, 44, 46, 54, 65, 71, 77, 82, 90, 93, 103, 104, 115, 121, 149, 192, 203, 208, 215, 236, 252, 259, 273, 278, 281, 284, 295, 316, 339], "q = (1, 0, 1/2)": [35, 47, 52, 54, 59, 59, 78, 78, 83, 87, 94, 103, 105, 118, 127, 146, 191, 205, 210, 224, 231, 238, 260, 269, 276, 278, 280, 295, 316, 337], "q = (1, 0, 0)": [35, 42, 44, 48, 57, 61, 70, 71, 85, 88, 98, 100, 113, 126, 129, 146, 191, 205, 208, 217, 221, 240, 254, 274, 278, 281, 287, 296, 322, 334], "q = (1/2, 1/2, 1/2)": [50, 57, 58, 69, 83, 87, 88, 90, 97, 100, 107, 111, 127, 130, 145, 177, 212, 219, 220, 223, 231, 239, 245, 261, 265, 275, 303, 305, 318, 331], "q = (1/2, 1/2, 0)": [52, 53, 63, 74, 82, 90, 91, 93, 96, 96, 101, 114, 118, 138, 144, 182, 207, 210, 226, 228, 236, 237, 249, 263, 264, 275, 304, 306, 312, 333]}, "dispersion_cm-1": {"(ζ, 0, 0)": {"ζ = 0": [0, 0, 0, 40, 63, 67, 69, 73, 91, 96, 103, 105, 108, 119, 120, 149, 192, 200, 206, 208, 219, 262, 264, 271, 278, 281, 288, 297, 321, 334], "ζ = 1/2*": [25, 31, 47, 50, 54, 59, 68, 79, 81, 88, 100, 101, 110, 123, 128, 147, 192, 206, 207, 208, 221, 251, 260, 273, 278, 281, 289, 295, 321, 334], "ζ = 1": [35, 42, 44, 48, 57, 61, 70, 71, 85, 88, 98, 100, 113, 126, 129, 146, 191, 205, 208, 217, 221, 240, 254, 274, 278, 281, 287, 296, 322, 334]}, "(0, ζ, 0)": {"ζ = 0": [0, 0, 0, 51, 63, 66, 69, 74, 91, 92, 102, 103, 108, 108, 149, 173, 200, 206, 208, 219, 231, 237, 262, 264, 271, 278, 289, 292, 321, 334], "ζ = 1/2*": [50, 56, 61, 74, 83, 85, 90, 92, 96, 99, 101, 116, 118, 137, 144, 181, 208, 211, 225, 229, 232, 239, 249, 263, 264, 275, 304, 306, 312, 333], "ζ = 1": [35, 42, 44, 48, 57, 61, 70, 71, 85, 88, 98, 100, 113, 126, 129, 146, 191, 205, 208, 217, 221, 240, 254, 274, 278, 281, 287, 296, 322, 334]}, "(0, 0, ζ)": {"ζ = 0": [0, 0, 0, 40, 63, 69, 73, 75, 91, 92, 103, 104, 108, 109, 120, 149, 192, 205, 208, 219, 219, 262, 264, 271, 278, 281, 282, 289, 321, 337], "ζ = 1/4*": [22, 25, 41, 41, 58, 63, 74, 75, 87, 91, 100, 103, 106, 113, 121, 149, 192, 204, 208, 215, 229, 257, 263, 272, 278, 281, 283, 292, 319, 338], "ζ = 1/2": [33, 44, 44, 46, 54, 65, 71, 77, 82, 90, 93, 103, 104, 115, 121, 149, 192, 203, 208, 215, 236, 252, 259, 273, 278, 281, 284, 295, 316, 339]}}, "density_of_states": {"bin_width_cm-1": 20, "percent_of_modes": [0, 1, 8, 9, 16, 10, 2, 4, 1, 4, 8, 8, 7, 7, 5, 6, 3]}, "mean_frequency_cm-1": 170, "mean_frequency_by_element_cm-1": {"Ba": 86, "Cu": 120, "Hf": 97, "S": 238}, "debye_temperature_of_the_mean_frequency_K": 326, "widest_gap_cm-1": 9, "branch_groups": [{"branches": 29, "range_cm-1": [0, 322], "kinetic_energy_percent": {"S": 48, "Ba": 21, "Cu": 21, "Hf": 10}}, {"branches": 1, "range_cm-1": [331, 339], "kinetic_energy_percent": {"S": 95}}], "zero_point_energy_meV_per_atom": 31.6, "vibrational_free_energy_meV_per_atom": {"50 K": 31, "100 K": 26, "200 K": 6, "298 K": -26, "600 K": -164, "1000 K": -407}, "vibrational_entropy_J_per_K_mol_atoms": {"50 K": 4.8, "100 K": 12.9, "200 K": 26.0, "298 K": 35.0, "600 K": 51.8, "1000 K": 64.4}, "isochoric_heat_capacity_J_per_K_mol_atoms": {"50 K": 8.3, "100 K": 15.6, "200 K": 21.5, "298 K": 23.3, "600 K": 24.5, "1000 K": 24.8}, "isochoric_specific_heat_at_298_K_J_per_g_K": 0.314, "mean_on_site_force_constant_N_per_m": {"Ba": 74, "Cu": 67, "Hf": 130, "S": 115}, "rms_displacement_along_one_axis_at_298_K_Å": {"Ba": 0.107, "Cu": 0.116, "Hf": 0.093, "S": 0.092}, "rms_displacement_along_one_axis_at_0_K_Å": {"Ba": 0.041, "Cu": 0.051, "Hf": 0.035, "S": 0.051}, "rms_displacement_by_axis_at_298_K_Å": {"Ba": {"a": 0.106, "b": 0.088, "c": 0.132}, "Cu": {"a": 0.11, "b": 0.124, "c": 0.107}, "Hf": {"a": 0.096, "b": 0.096, "c": 0.092}, "S": {"a": 0.094, "b": 0.091, "c": 0.093}}}, "ground_state": {"method": "r²SCAN", "program": "dft", "energy_above_hull_meV_per_atom": 0, "magnetic_order": "none"}, "notes_on_the_results": {"notes": ["The zone's boundary is listed only where a wave doubles the cell. The softest mode there has 90% of its kinetic energy on Hf, and moves the atoms mostly along b. Hf moves furthest."]}, "run_times": {"this_property": ["r²SCAN single point, 90 runs: from 11 s (10 atoms, 288 k-points) to 57 s (20 atoms, 144 k-points) on 16 vCPUs (AMD EPYC), summing to 54 min.", "r²SCAN DFPT permittivity and Born charges with their ground state (10 atoms, 200 k-points, further k-points of its own for the field's response): 1.9 min on 16 vCPUs (AMD EPYC).", "phonopy, phonon spectrum and thermal properties from given force constants (10 atoms): 4 s on 4 vCPUs (AMD EPYC).", "phonopy, phonon density of states from given force constants (10 atoms): 2 s on 4 vCPUs (AMD EPYC).", "phonopy, phonon dispersion from given force constants (10 atoms): 1 s on 4 vCPUs (AMD EPYC).", "Together these used 15 vCPU-hours."]}}